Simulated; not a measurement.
{"formula": "ZnC4O4·2H2O", "space_group": "C2/c", "property": "Bader charges", "method": {"name": "r²SCAN, with Bader's analysis of the density", "program": "our DFT code", "known_error": "In our tests on over 100 crystals, our DFT code's and VASP's mean charges of an element differed by 0.01 e in the median, and by about 0.3 e at most, in perchlorates, where our DFT code's match a calculation with all the electrons."}, "notes": ["Sites are numbered by element in the order of the structure's list, and are given only where an element's atoms differ by 0.05 e or more.", "A Bader charge is not an oxidation state: in a salt it's usually smaller, and in an alloy it also counts how the atoms share the space.", "Our own script averages the atoms' charges, and gives any maximum of the density on a bond between two like atoms of a non-metal or metalloid to those atoms.", "The remaining notes are on the crystal's structure and ground state.", "The gap in r²SCAN is typically 20 to 30% too narrow, by our tests."], "structure": {"cell": {"a": 13.133, "b": 7.17, "c": 7.753, "beta": 123.65}, "sites": [["Zn", "4c", 0.25, 0.25, 0], ["H", "8f", 0.0268, 0.1862, 0.941], ["H", "8f", 0.1388, 0.0782, 0.1329], ["C", "8f", 0.0417, 0.3716, 0.3401], ["C", "8f", 0.1397, 0.3817, 0.5564], ["O", "8f", 0.1068, 0.1293, 0.9952], ["O", "8f", 0.1257, 0.2876, 0.6797], ["O", "8f", 0.2301, 0.4824, 0.6057]], "relaxed_in": "r²SCAN", "starting_structure": "a measured one from the Crystallography Open Database"}, "values": {"mean_charges_e": {"Zn": 1.47, "H": 0.64, "C": 0.86, "O": -1.24}, "charges_of_unlike_sites_e": {"C1": -0.14, "C2": 1.86}, "mean_basin_volumes_Å3": {"Zn": 9.0, "H": 1.9, "C": 8.8, "O": 16.1}}, "ground_state": {"method": "r²SCAN", "program": "our DFT code", "energy_above_hull_meV_per_atom": 222, "magnetic_order": "none"}, "notes_on_the_results": {"notes": ["The basins leave out 2% of the cell, where the density is under 0.001 electrons per bohr³."]}, "run_times": {"this_property": ["Our DFT code, r²SCAN single point with Bader charges (30 atoms, 135 k-points): 18 s on 16 vCPUs (AMD EPYC)."]}}